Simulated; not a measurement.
{"material": "amorphous SiO₂/largely crystalline HfO₂ with an oxide layer of W", "family": "dipole layers between amorphous silica and largely crystalline hafnia", "design": {"dopant": "W", "codopant": null, "share": 50}, "added_cations_1e14_per_cm2": {"W": 7.26}, "method": "Learned potentials made this structure. NEP89 quenched the two films, and PET-MAD relaxed them, and then, with every mass set to 25 u, melted the middle of the stack at 5000 K, held it at 3200 K for 4.5 ps, cooled it to 1400 K in 9 ps and then to 100 K, and relaxed it. r²SCAN at 500 eV (PAW, Γ point, dipole correction) then relaxed it for up to 12 steps, towards 0.12 eV/Å. Atoms tagged 0 stayed where the potentials put them, and those tagged 2 moved as one body. The undoped stacks' and crystalline oxides' values were calculated beforehand in the DFT code, with the same PAW files. A threshold shift is the vacuum step of a blank, which is the same stack with a layer of HfO₂, less this stack's.", "check_against_measurements": "This method missed its check: for six elements, differences between mean shifts were 0.32 V off, where 0.25 was allowed and predicting no change gives 0.44. That supports a large change's direction, and not its size. The other quantities are unchecked. No measured shift was compared for W.", "limits": "There is no silicon channel, gate metal or fixed charge, and the layer was put at the interface by hand. The potentials have no explicit long-range electrostatics. PET-MAD's energies favour large dipoles more than r²SCAN's do, so it probably exaggerates differences between layers. The slab's free faces can set its gap. The melt's height is fixed by an assumed volume for each oxide, which the added thickness mostly repeats.", "note": "This is one small glass. Its step scatters from glass to glass by 0.6 to 1.2 V, depending on the layer, so only the mean of many is a prediction. A state's shares are as the DFT code divides it among the atoms, and another division would give other shares.", "zero_of_the_shifts": "The blank only adds HfO₂ to HfO₂, which should shift nothing, yet its vacuum step lies 0.26 ± 0.05 V from that of the stack with no layer, for an unknown cause. So the zero of these shifts is unsure by about that much, and those from the blank were mostly more negative than the measured ones. This layer's mean shift is negative from the blank and positive from the stack with no layer, so the calculation doesn't show which way it moves a threshold.", "threshold_shift_of_all_cells_V": {"mean": -0.239, "standard_error": 0.08, "cells": 127, "mean_from_the_stack_with_no_layer": 0.022}, "r2SCAN": {"vacuum_step_hafnia_less_silica_eV": -1.648, "slab_gap_eV": 2.945, "highest_filled_state_shares": {"O": 0.95, "Si": 0.0, "Hf": 0.04, "W": 0.01}, "lowest_empty_state_shares": {"O": 0.37, "Si": 0.0, "Hf": 0.06, "W": 0.58}, "threshold_shift_V": 0.231, "largest_force_left_eV_per_angstrom": 0.033, "dopants": {"W": {"effective_coordination_number": 4.57, "oxygen_bond_angstrom": 1.843, "share_of_its_oxygens_on_Si": 0.09, "share_of_its_oxygens_on_Hf": 0.59}}, "Si_O_Si_bridges": 46, "oxygens_on_one_Si": 4, "O_O_bonds": 0}, "structure_from_the_learned_potentials": {"cell_angstrom": [10.5, 10.5, 31.0], "elements": "O O O O O O Si O O O O O Si Si O O Si O O Si O O Si Si O O O Si O Si Si O O O O O Si O O O Si O O Si Si Si O Si Si Si Si Si O O Si Si O O O O O Si O O Si O O O O O O O Hf O Hf Hf O Hf Hf Hf O Hf O O O O O O O Hf Hf O Hf Hf O O O O Hf O O O Hf O O O O Hf O O O O O Hf O O O Hf Hf Hf O Hf O O O Hf Hf O O O O O O O O O O Hf Hf O O O Hf O O O W O O W O O W O O O O W W W O O O W O O O O O W O O O O O O", "tags": "11011101000011110100001111110101011001101010001011111001111110011000000121112121222212212121211121221121211211122111211112222122112212222121112211111111111111111111111111111111", "positions_angstrom": [[8.763, 2.336, 11.778], [2.886, 10.235, 12.796], [5.738, 10.232, 6.424], [5.146, 6.639, 14.239], [0.166, 1.758, 20.073], [4.304, 0.805, 10.855], [6.43, 6.566, 7.652], [0.692, 5.663, 12.122], [1.25, 0.537, 7.537], [0.655, 1.933, 5.417], [3.642, 8.702, 6.862], [6.142, 5.999, 9.174], [5.782, 2.886, 12.966], [5.239, 7.028, 10.125], [10.058, 1.329, 9.219], [5.47, 9.818, 12.659], [0.728, 7.141, 8.053], [2.287, 1.958, 9.507], [9.621, 7.134, 5.507], [8.644, 1.46, 8.392], [10.139, 5.967, 7.811], [3.02, 0.403, 5.744], [5.511, 5.883, 12.864], [10.249, 0.121, 14.092], [7.732, 8.588, 12.547], [7.311, 0.25, 11.029], [9.305, 7.113, 11.121], [10.42, 5.44, 13.555], [0.461, 9.756, 5.312], [6.656, 9.398, 11.64], [0.999, 1.764, 8.574], [4.724, 6.378, 11.515], [2.16, 6.698, 7.401], [0.957, 7.066, 9.649], [6.184, 2.667, 11.407], [4.944, 6.432, 6.938], [1.363, 0.512, 5.921], [7.696, 2.332, 9.359], [9.292, 9.488, 14.773], [7.773, 0.113, 8.165], [3.212, 0.619, 9.696], [8.379, 9.39, 5.995], [7.186, 2.796, 13.78], [7.14, 9.61, 7.052], [4.124, 10.233, 6.802], [3.674, 7.267, 7.573], [4.673, 1.736, 13.314], [10.28, 2.947, 6.402], [0.443, 6.983, 11.167], [8.326, 7.088, 12.427], [1.631, 9.728, 11.882], [7.484, 1.873, 10.889], [9.658, 4.023, 13.606], [0.056, 8.493, 7.458], [9.87, 8.713, 6.005], [4.307, 0.417, 12.443], [0.307, 10.411, 12.577], [1.27, 8.167, 11.879], [7.092, 6.036, 12.425], [7.806, 3.7, 16.206], [9.442, 1.506, 14.187], [9.252, 5.818, 6.454], [8.962, 2.128, 6.94], [6.073, 8.391, 10.497], [8.755, 2.704, 13.36], [9.746, 4.379, 5.811], [3.961, 7.389, 9.168], [6.796, 8.162, 7.716], [7.65, 5.815, 6.86], [4.055, 0.388, 8.295], [0.745, 3.134, 7.717], [2.087, 10.074, 10.325], [5.302, 6.683, 24.158], [3.106, 7.108, 16.46], [6.884, 8.084, 21.555], [1.619, 0.4, 20.49], [5.301, 2.799, 25.632], [7.051, 3.072, 21.616], [3.551, 4.095, 25.262], [5.157, 6.63, 16.24], [1.802, 2.799, 25.634], [7.053, 9.346, 25.259], [0.052, 0.316, 23.873], [7.051, 2.845, 23.677], [3.951, 5.976, 20.224], [5.304, 8.051, 25.629], [5.301, 10.491, 25.684], [0.081, 3.584, 16.725], [3.55, 2.844, 23.677], [1.638, 5.662, 19.886], [3.552, 9.345, 25.259], [6.806, 1.551, 20.21], [7.049, 4.095, 25.261], [0.139, 3.163, 21.53], [1.99, 9.344, 21.682], [10.211, 9.821, 20.535], [3.552, 0.317, 23.87], [5.146, 8.276, 17.307], [8.8, 6.681, 24.159], [0.055, 8.096, 23.673], [1.797, 6.801, 21.934], [8.796, 1.662, 21.851], [0.052, 9.343, 25.26], [5.364, 1.671, 22.065], [3.553, 5.568, 23.872], [5.504, 1.704, 16.153], [2.355, 3.818, 18.913], [1.801, 6.681, 24.157], [7.155, 4.198, 19.893], [8.578, 2.245, 18.521], [4.384, 9.118, 19.857], [8.802, 8.05, 25.63], [8.801, 10.492, 25.688], [8.781, 0.748, 19.975], [8.72, 5.331, 18.212], [7.318, 9.712, 20.427], [0.052, 2.843, 23.679], [0.218, 8.149, 21.536], [8.752, 5.646, 20.289], [3.685, 3.014, 21.512], [6.839, 6.604, 20.172], [5.303, 1.432, 24.159], [3.553, 8.094, 23.675], [1.801, 5.241, 25.685], [5.301, 5.241, 25.686], [3.28, 8.637, 18.048], [1.801, 1.431, 24.161], [8.803, 2.8, 25.634], [5.235, 7.078, 22.118], [2.371, 7.62, 19.523], [8.798, 5.241, 25.688], [7.05, 5.567, 23.872], [5.35, 4.237, 21.776], [7.055, 8.096, 23.674], [1.801, 8.05, 25.628], [7.054, 0.319, 23.871], [1.802, 10.49, 25.687], [3.537, 7.93, 21.384], [0.05, 4.095, 25.263], [10.408, 6.887, 20.038], [5.335, 9.632, 21.957], [8.789, 4.282, 21.845], [8.804, 1.432, 24.162], [0.049, 5.567, 23.874], [8.486, 9.107, 17.78], [2.124, 2.07, 16.876], [1.259, 7.232, 15.867], [8.767, 7.224, 21.941], [4.629, 3.448, 19.577], [5.437, 0.108, 16.725], [10.372, 0.603, 17.56], [9.299, 6.638, 13.652], [5.408, 0.262, 20.526], [3.65, 10.203, 16.466], [2.275, 10.45, 18.631], [1.427, 8.859, 17.013], [2.004, 4.188, 21.44], [8.369, 8.549, 16.161], [1.426, 0.37, 16.896], [8.918, 3.699, 17.487], [10.441, 4.43, 19.966], [1.813, 1.74, 22.044], [1.312, 5.718, 17.683], [5.435, 5.031, 19.652], [5.498, 5.457, 17.906], [1.458, 8.172, 14.48], [3.363, 4.499, 16.31], [6.848, 9.82, 15.831], [5.613, 0.279, 18.509], [1.956, 4.005, 17.201], [5.128, 4.334, 13.137], [7.208, 7.18, 16.034], [1.048, 0.266, 15.089], [0.916, 5.606, 14.856], [3.707, 1.105, 20.43], [9.94, 7.436, 16.256]]}, "structure_after_r2SCAN": {"cell_angstrom": [10.5, 10.5, 31.0], "elements": "O O O O O O Si O O O O O Si Si O O Si O O Si O O Si Si O O O Si O Si Si O O O O O Si O O O Si O O Si Si Si O Si Si Si Si Si O O Si Si O O O O O Si O O Si O O O O O O O Hf O Hf Hf O Hf Hf Hf O Hf O O O O O O O Hf Hf O Hf Hf O O O O Hf O O O Hf O O O O Hf O O O O O Hf O O O Hf Hf Hf O Hf O O O Hf Hf O O O O O O O O O O Hf Hf O O O Hf O O O W O O W O O W O O O O W W W O O O W O O O O O W O O O O O O", "tags": "11011101000011110100001111110101011001101010001011111001111110011000000121112121222212212121211121221121211211122111211112222122112212222121112211111111111111111111111111111111", "positions_angstrom": [[8.819, 2.461, 11.757], [2.949, 10.317, 12.761], [5.738, 10.232, 6.424], [5.32, 6.794, 14.175], [0.515, 2.013, 19.938], [4.339, 0.923, 10.838], [6.43, 6.566, 7.652], [0.775, 5.795, 12.122], [1.25, 0.537, 7.537], [0.655, 1.933, 5.417], [3.642, 8.702, 6.862], [6.142, 5.999, 9.174], [5.852, 2.975, 12.972], [5.264, 7.07, 10.106], [10.06, 1.319, 9.216], [5.51, 9.893, 12.619], [0.728, 7.141, 8.053], [2.295, 1.991, 9.488], [9.621, 7.134, 5.507], [8.644, 1.46, 8.392], [10.139, 5.967, 7.811], [3.02, 0.403, 5.744], [5.607, 5.954, 12.834], [10.403, 0.353, 14.011], [7.749, 8.643, 12.524], [7.373, 0.321, 11.034], [9.339, 7.177, 11.092], [10.506, 5.611, 13.556], [0.461, 9.756, 5.312], [6.692, 9.461, 11.604], [0.999, 1.764, 8.574], [4.781, 6.438, 11.512], [2.16, 6.698, 7.401], [0.991, 7.112, 9.638], [6.242, 2.745, 11.415], [4.944, 6.432, 6.938], [1.363, 0.512, 5.921], [7.719, 2.367, 9.347], [9.483, 9.685, 14.66], [7.773, 0.113, 8.165], [3.252, 0.682, 9.684], [8.379, 9.39, 5.995], [7.268, 2.925, 13.771], [7.14, 9.61, 7.052], [4.124, 10.233, 6.802], [3.674, 7.267, 7.573], [4.757, 1.806, 13.317], [10.28, 2.947, 6.402], [0.474, 7.081, 11.149], [8.376, 7.162, 12.404], [1.688, 9.835, 11.844], [7.538, 1.949, 10.892], [9.732, 4.198, 13.578], [0.056, 8.493, 7.458], [9.87, 8.713, 6.005], [4.365, 0.51, 12.416], [0.407, 10.629, 12.489], [1.236, 8.304, 11.86], [7.183, 6.066, 12.379], [8.076, 3.958, 16.097], [9.568, 1.709, 14.162], [9.252, 5.818, 6.454], [8.962, 2.128, 6.94], [6.097, 8.449, 10.462], [8.833, 2.875, 13.329], [9.746, 4.379, 5.811], [3.961, 7.389, 9.168], [6.796, 8.162, 7.716], [7.65, 5.815, 6.86], [4.055, 0.388, 8.295], [0.745, 3.134, 7.717], [2.162, 10.111, 10.294], [5.663, 6.966, 24.017], [3.322, 7.422, 16.369], [7.244, 8.355, 21.408], [1.964, 0.668, 20.369], [5.662, 3.082, 25.491], [7.408, 3.335, 21.47], [3.912, 4.378, 25.121], [5.354, 6.897, 16.152], [2.163, 3.083, 25.493], [7.414, 9.63, 25.118], [0.413, 0.6, 23.732], [7.412, 3.129, 23.536], [4.268, 6.25, 20.108], [5.665, 8.335, 25.488], [5.662, 10.775, 25.543], [0.344, 3.846, 16.605], [3.911, 3.128, 23.536], [1.969, 5.921, 19.714], [3.913, 9.629, 25.118], [7.149, 1.792, 20.084], [7.41, 4.379, 25.12], [0.475, 3.418, 21.378], [2.338, 9.599, 21.538], [10.567, 10.082, 20.396], [3.913, 0.601, 23.729], [5.385, 8.589, 17.164], [9.161, 6.965, 24.018], [0.416, 8.379, 23.532], [2.138, 7.062, 21.798], [9.149, 1.93, 21.698], [0.413, 9.626, 25.12], [5.707, 1.954, 21.924], [3.914, 5.851, 23.731], [5.744, 2.038, 16.066], [2.702, 4.1, 18.707], [2.162, 6.965, 24.016], [7.486, 4.453, 19.748], [8.893, 2.524, 18.42], [4.69, 9.393, 19.75], [9.163, 8.334, 25.489], [9.162, 10.776, 25.548], [9.126, 0.984, 19.8], [9.034, 5.623, 18.084], [7.67, 9.962, 20.279], [0.414, 3.126, 23.538], [0.569, 8.413, 21.389], [9.097, 5.912, 20.15], [4.035, 3.297, 21.384], [7.174, 6.86, 20.046], [5.664, 1.716, 24.018], [3.914, 8.378, 23.534], [2.162, 5.524, 25.544], [5.662, 5.525, 25.545], [3.55, 8.947, 17.925], [2.162, 1.715, 24.02], [9.164, 3.084, 25.493], [5.591, 7.367, 21.98], [2.676, 7.887, 19.38], [9.159, 5.524, 25.547], [7.411, 5.851, 23.731], [5.708, 4.521, 21.651], [7.416, 8.379, 23.533], [2.162, 8.333, 25.487], [7.415, 0.603, 23.73], [2.164, 10.774, 25.546], [3.872, 8.169, 21.249], [0.412, 4.379, 25.122], [10.748, 7.142, 19.901], [5.723, 9.932, 21.839], [9.133, 4.553, 21.707], [9.165, 1.716, 24.021], [0.41, 5.851, 23.733], [8.688, 9.478, 17.687], [2.405, 2.363, 16.652], [1.445, 7.476, 15.819], [9.121, 7.495, 21.799], [4.964, 3.723, 19.458], [5.681, 0.425, 16.583], [10.665, 0.905, 17.461], [9.367, 6.791, 13.642], [5.734, 0.533, 20.399], [3.898, 10.516, 16.316], [2.577, 10.773, 18.488], [1.674, 9.164, 16.901], [2.356, 4.443, 21.252], [8.562, 8.839, 16.093], [1.698, 0.65, 16.752], [9.196, 3.978, 17.373], [10.776, 4.684, 19.817], [2.161, 2.015, 21.912], [1.57, 5.978, 17.533], [5.77, 5.308, 19.55], [5.793, 5.741, 17.805], [1.616, 8.368, 14.397], [3.638, 4.84, 16.13], [7.081, 10.121, 15.684], [5.884, 0.56, 18.37], [2.252, 4.273, 17.017], [5.19, 4.422, 13.149], [7.418, 7.46, 15.969], [1.228, 0.517, 14.97], [1.021, 5.838, 14.832], [4.05, 1.389, 20.304], [10.151, 7.747, 16.238]]}, "run_times": ["melt and quench of 2 cells with the learned potential PET-MAD, 64 runs (176 atoms): 2,266 to 5,828 s each on 4 vCPUs (AMD EPYC, Intel Xeon).", "r²SCAN relaxation, 126 runs (176 atoms): 113 to 816 s each on 16 vCPUs (AMD EPYC, Intel Xeon).", "HSE06 single point, 4 runs (176 atoms): 574 to 992 s each on 16 vCPUs (AMD EPYC, Intel Xeon).", "r²SCAN relaxation (176 atoms): 554 s on 16 vCPUs (AMD EPYC)."]}